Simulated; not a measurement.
{"formula": "SrYBr5", "space_group": "P2_1/m", "property": "band gap", "method": {"name": "HSE06, without phonons or spin–orbit coupling, but for the values that name the coupling", "program": "dft"}, "notes": ["Coordinates of k are in the reciprocal axes of the conventional cell."], "values": {"band_gap_eV": 4.14, "gap_type": "indirect, but nearly direct", "valence_top_at": "Γ", "conduction_bottom_at": "zone-boundary point k = (0.5, 0, 0)", "least_direct_gap_eV": 4.17, "least_direct_gap_at": "Γ", "band_gap_with_spin_orbit_eV": 4.06}, "structure": {"cell": {"a": 7.846, "b": 4.264, "c": 13.331, "beta": 89.35}, "sites": [["Sr", "2e", 0.0619, 0.25, 0.1511], ["Y", "2e", 0.5768, 0.25, 0.6506], ["Br", "2e", 0.1698, 0.25, 0.9284], ["Br", "2e", 0.3151, 0.25, 0.4857], ["Br", "2e", 0.6425, 0.25, 0.2921], ["Br", "2e", 0.6364, 0.25, 0.8579], ["Br", "2e", 0.9375, 0.25, 0.667]], "relaxed_in": "r²SCAN+rVV10", "starting_structure": "a calculated one from the Alexandria database"}, "ground_state": {"method": "r²SCAN+rVV10", "program": "dft", "energy_above_hull_meV_per_atom": 51, "band_gap_eV": 3.39, "magnetic_order": "none"}, "notes_on_the_results": {"notes": ["The gap with spin–orbit coupling is HSE06's, less the 0.08 eV that the coupling takes from the gap in r²SCAN on this structure."], "on_the_method": {"known_error": "In our tests on ten ionic halides to which it gave 4 to 6 eV, HSE06 was 1.1 to 2.6 eV narrower than the measured band gap."}}, "run_times": {"this_property": ["HSE06 single point with band energies (14 atoms, 18 k-points, bands at 7 k-points): 19 s on 16 vCPUs (Intel Xeon).", "r²SCAN single point (14 atoms, 24 k-points): 7 s on 4 vCPUs (Intel Xeon).", "r²SCAN single point (14 atoms, 100 k-points): 13 s on 16 vCPUs (Intel Xeon).", "r²SCAN single point with band energies (14 atoms, 24 k-points, bands at 55 k-points): 11 s on 16 vCPUs (Intel Xeon).", "r²SCAN single point with band energies (14 atoms, 24 k-points, bands at 14 k-points): 11 s on 4 vCPUs (Intel Xeon).", "r²SCAN+SOC single point with band energies (14 atoms, 24 k-points, with a search for the band edges over many further k-points): 32 s on 16 vCPUs (Intel Xeon).", "Together these used 21 vCPU-minutes.", "Of these, the runs added for a study of the band edges with spin–orbit coupling (methods run: r²SCAN, r²SCAN+SOC) used 16 vCPU-minutes.", "A calculation may also rest on runs that weren't added for it."]}}